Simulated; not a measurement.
{"formula": "YPt", "space_group": "Pnma", "property": "relaxed structure and ground state", "method": {"name": "SCAN", "program": "VASP 6.6.1", "in_general": "The crystal is relaxed with density functional theory in VASP, a plane-wave PAW code, using SCAN, a meta-GGA functional, with spin. DFT starts from a learned potential's guess (PET-MAD or PET-OMat) where that lies near the starting structure, and from the starting structure too where the guess goes far. A few collinear magnetic orders are tried wherever a moment survives, and the relaxation keeps the starting symmetry unless such an order lowers it. All this is at 0 K, for perfectly ordered crystals, without zero-point energy, spin–orbit coupling, a Hubbard U or long-range dispersion forces. VASP gives the energies, forces and stresses, and our own optimiser moves the atoms and the cell, with the stress corrected for the finite cutoff."}, "values": {"volume_Å3_per_atom": 21.79, "density_g_per_cm3": 10.82, "formation_energy_eV_per_atom": -1.488, "band_gap_eV": 0.0, "magnetic_order": "none"}, "structure": {"cell": {"a": 7.116, "b": 4.428, "c": 5.532}, "sites": [["Y", "4c", 0.182, 0.25, 0.1397], ["Pt", "4c", 0.043, 0.25, 0.6509]], "relaxed_in": "SCAN", "starting_structure": "a calculated one from the Materials Project", "before_relaxation": {"space_group": "Pnma", "cell": {"a": 7.046, "b": 4.514, "c": 5.552}, "sites": [["Y", "4c", 0.182, 0.25, 0.1396], ["Pt", "4c", 0.0428, 0.25, 0.6529]]}}, "notes_on_the_results": {"notes": ["Relaxed YPt: space group Pnma, 8 atoms in the primitive cell, 21.79 Å³ per atom, 10.82 g/cm³", "Neighbours: Y has 7 Pt at 2.88 to 3.03 Å and 8 Y (4 at 3.67, 2 at 3.74 and 2 at 3.76 Å). Pt has 2 Pt at 2.84 Å and 7 Y at 2.88 to 3.03 Å.", "Formation energy: −1.488 eV per atom, from hcp Y (space group P6_3/mmc, ferromagnetic in SCAN, unlike the real metal) and fcc Pt (space group Fm-3m, ferromagnetic in SCAN, unlike the real metal).", "Magnetism: no moments. No lower state came from starting with parallel spins.", "Band gap (SCAN): none, so it is a metal. The density of states at the Fermi level, averaged over about 0.1 eV, is 0.59 per eV per atom."]}, "run_times": {"this_calculation": ["VASP, SCAN single point, 3 runs (8 atoms, light settings): from 2.3 min (120 k-points) to 4.7 min (120 k-points, spin-polarised) on 4 vCPUs (AMD EPYC), summing to 11 min.", "VASP, SCAN single point (8 atoms, 280 k-points): 2.6 min on 16 vCPUs (Intel Xeon).", "The learned potential PET-OMat, finite-difference Hessian to precondition DFT's relaxation, 2 runs (8 atoms): 8 to 10 s each on 4 vCPUs (AMD EPYC).", "VASP, SCAN relaxation, 2 runs (8 atoms): 5.5 min (120 k-points, 5 steps) and 12 min (280 k-points, 4 steps) on 16 vCPUs.", "VASP, SCAN single point with band energies (8 atoms, 240 k-points, bands at 150 k-points): 8.0 min on 16 vCPUs (AMD EPYC).", "Together these used 8.3 vCPU-hours."]}}